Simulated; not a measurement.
{"formula": "Cu2O(AsO4)", "space_group": "Pnnm", "property": "altermagnetism and spin splitting", "method": {"name": "r²SCAN", "program": "The DFT code and BoltzTraP2 26.3.1", "known_error": "Its classing of a given order agreed with a second analysis for all 137 antiferromagnets in our tests, and r²SCAN overstated the largest splitting by 40% in the one metal that we set against photoemission (Yang et al., arXiv:2405.12575)."}, "notes": ["These values belong to the calculated collinear order, which may well not be the real one, and another order would have others.", "The remaining notes are on the crystal's structure and ground state.", "Without a U, r²SCAN can turn an insulating oxide or halide with moments into a metal.", "r²SCAN can give a metal moments that are too large, or that the real one lacks, and can choose the wrong order."], "caution": "The crystal's structure or ground state is in some doubt; see the notes after the results.", "values": {"is_altermagnet": true, "largest_spin_moment_within_a_sphere_μB": 0.7, "wave_type": "d", "mean_splitting_in_the_top_1_eV_of_filled_states_eV": 0.016, "mean_splitting_in_the_bottom_1_eV_of_empty_states_eV": 0.011, "largest_splitting_in_those_filled_states_eV": 0.106, "largest_spin_polarisation_of_a_current_percent": 12, "is_clearly_below_other_sorts_of_order": false, "best_other_order_less_best_altermagnet_meV_per_magnetic_atom": 3.4}, "structure": {"cell": {"a": 8.163, "b": 8.74, "c": 5.723}, "sites": [["Cu", "4e", 0, 0, 0.2465], ["Cu", "4g", 0.3507, 0.1106, 0], ["As", "4g", 0.2653, 0.7493, 0], ["O", "4g", 0.1277, 0.068, 0], ["O", "4g", 0.3652, 0.575, 0], ["O", "4g", 0.4086, 0.891, 0], ["O", "8h", 0.152, 0.7629, 0.2438]], "relaxed_in": "r²SCAN", "starting_structure": "a calculated one from the Materials Project"}, "ground_state": {"method": "r²SCAN", "program": "dft", "energy_above_hull_meV_per_atom": 43, "magnetic_order": "antiferromagnetic"}, "notes_on_the_results": {"notes": ["In the calculated order, spins are parallel out to 3.11 Å, and opposed in all of the Cu1–Cu2 pairs at 3.33 Å and in none at 3.90 Å. An element's sites are numbered as they come in the structure. The real crystal's pattern can be another.", "It is an altermagnet, of d-wave type. No translation or inversion takes one spin's atoms to the other's, but a twofold screw rotation does. So the two spins' bands are split, with a sign that changes across two surfaces through Γ. Of the orders that were searched, the best that isn't an altermagnet lies within 4 meV per Cu of it, which is too close to rank. An order that alternates from cell to cell is no altermagnet. For each of the 7 distinct ways to double the cell, the one that is most like this order was also run, with no atom moved from this order's own relaxed structure. The lowest of those, which alternates across the (010) planes, lies 5 meV per Cu higher. The energy that is given for the best other order counts the lowest of the doubled cells too.", "The splittings leave out spin–orbit coupling, and are between each band and the same band of the other spin at its k-point. A mean splitting is over a mesh of 251 k-points that is skewed to keep off the planes where symmetry allows no splitting. The largest splitting found in the top 1 eV of the filled states is 0.11 eV, between −0.68 and −0.58 eV from the Fermi level, at a point near k = (0.23, 0.31, 0.01). Bands are paired in order of energy, which understates a splitting where they cross. By BoltzTraP2, at 300 K and with one relaxation time for both spins, a current is polarised by up to 12%, one way roughly along [1 1 0] and the other way roughly along [1 −1 0]. Here k is in the reciprocal axes of the conventional cell.", "The remaining notes are on the crystal's structure and ground state.", "Another structure of this formula, one from the Materials Project in space group P2_1/c, lies 5 meV per atom below the crystal."]}, "run_times": {"this_property": ["r²SCAN single point with band energies (32 atoms, 240 k-points, bands at 125 k-points, spin-polarised): 67 s on 16 vCPUs (AMD EPYC).", "BoltzTraP2, band interpolation and Boltzmann transport for one spin (32 atoms, 10 bands, 147 irreducible k-points): 3 s on 16 vCPUs (AMD EPYC).", "r²SCAN single point, 9 runs (spin-polarised): from 31 s (32 atoms, 128 k-points) to 2.9 min (64 atoms, 64 k-points) on 16 vCPUs (AMD EPYC), summing to 15 min.", "Together these used 4.2 vCPU-hours."]}}